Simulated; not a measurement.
{"formula": "Ag3Cu3P2S8", "space_group": "P1", "property": "piezoelectric response", "method": {"name": "r²SCAN, from the Berry phases and stresses of strained cells, the Born charges and the vibrations at Γ, at 0 K", "program": "dft", "known_error": "In our tests of r²SCAN on three crystals like wurtzite, d₃₃ was 2 to 20% from the measured one, and a soft crystal's coefficients, or those whose electrons' and atoms' parts largely cancel, can be much further off."}, "notes": ["The coefficients are the independent ones of one domain, in Voigt's notation, with x along a and y in the plane of a and b. e is for a held strain, and d for a free crystal. Both change sign in the inverted crystal.", "The remaining notes are on the crystal's structure and ground state.", "r²SCAN puts Cu's and Ag's filled d levels too high, so such a compound's gap is typically 0.6 to 1.1 eV too narrow, and can close."], "structure": {"cell": {"a": 6.261, "b": 6.365, "c": 7.705, "alpha": 89.59, "beta": 89.63, "gamma": 89.48}, "sites": [["Ag", "1a", 0, 0, 0], ["Ag", "1a", 0.0079, 0.474, 0.7398], ["Ag", "1a", 0.4834, 0.2983, 0.4914], ["Cu", "1a", 0.0023, 0.4863, 0.2464], ["Cu", "1a", 0.4877, 0.8577, 0.7512], ["Cu", "1a", 0.494, 0.8416, 0.2468], ["P", "1a", 0.4944, 0.3482, 0.0019], ["P", "1a", 0.9805, 0.974, 0.4919], ["S", "1a", 0.313, 0.9351, 0.4967], ["S", "1a", 0.3624, 0.5026, 0.2161], ["S", "1a", 0.4001, 0.0326, 1.0012], ["S", "1a", 0.4005, 0.5022, 0.7772], ["S", "1a", 0.821, 0.363, 0.0141], ["S", "1a", 0.8521, 0.8471, 0.7159], ["S", "1a", 0.859, 0.8161, 0.278], ["S", "1a", 0.8894, 0.2846, 0.4752]], "relaxed_in": "r²SCAN", "starting_structure": "a calculated one from the Materials Project"}, "values": {"largest_longitudinal_e_C_per_m2": 0.34, "largest_longitudinal_d_pC_per_N": 5.0, "largest_shear_d_pC_per_N": 8.5, "size_of_hydrostatic_d_pC_per_N": 0.5, "largest_longitudinal_g_mV_m_per_N": 57.2, "largest_thickness_coupling_k2_percent": 1.1, "largest_shear_thickness_coupling_k2_percent": 2.2, "largest_clamped_film_e31f_C_per_m2": 0.33, "largest_harvesting_figure_GPa": 1.3, "e_C_per_m2": {"e11": 0.34, "e12": -0.15, "e13": -0.18, "e14": 0.01, "e15": -0.01, "e16": -0.01, "e21": -0.04, "e22": 0.07, "e23": -0.03, "e24": -0.02, "e25": -0.01, "e26": -0.13, "e31": -0.01, "e32": 0.03, "e33": -0.01, "e34": -0.02, "e35": -0.17, "e36": 0.01}, "d_pC_per_N": {"d11": 4.9, "d12": -2.0, "d13": -3.3, "d14": -0.2, "d15": -0.4, "d16": -1.0, "d21": -0.2, "d22": 1.5, "d23": -1.0, "d24": -1.3, "d25": -0.3, "d26": -6.8, "d31": -0.1, "d32": 0.5, "d33": -0.2, "d34": -1.6, "d35": -7.1, "d36": 0.5}}, "ground_state": {"method": "r²SCAN", "program": "dft", "energy_above_hull_meV_per_atom": 6, "magnetic_order": "none"}, "notes_on_the_results": {"notes": ["Elastic constants, with the atoms free and no field: C₁₁ = 127, C₁₂ = 49.8, C₁₃ = 53.3, C₂₂ = 98.1, C₂₃ = 58.0, C₃₃ = 99.8, C₄₄ = 18.5, C₅₅ = 23.5 and C₆₆ = 19.6 GPa, among others.", "The longitudinal e is largest in size along (x, y, z) = (−1.00, 0.00, 0.01), at −0.34 C/m². Of that, +0.46 comes from the electrons with the atoms held, and −0.80 from the atoms' shifts.", "A plate's most nearly longitudinal thickness vibration has a coupling k² of up to 1.1%, with the plate's normal along (x, y, z) = (1.00, −0.06, −0.02). Along it, the static permittivity with the cell held is 9.5, and the stiffness against stretching is 126 GPa. A shear thickness vibration's k² is up to 2.2%, with the normal along (x, y, z) = (0.85, 0.11, 0.52). Its motion is along (x, y, z) = (−0.43, −0.02, 0.90), with an e of 0.23 C/m² in size and a stiffness at zero field of 27.6 GPa. The static permittivity along that normal is 9.6.", "In a film that its substrate holds in the plane, the transverse coefficient e₃₁,f, which is the charge on its faces for a stretch in the plane, is up to 0.33 C/m² in size, with the film's normal along a. With that normal, e₃₁,f is −0.33 C/m² for a stretch along (x, y, z) = (0.00, 0.06, 1.00), against −0.28 for one across that. Of the −0.33, +0.42 comes from the electrons with the atoms held, and −0.75 from the atoms' shifts. The harvesting figure e₃₁,f²/ε is up to 1.3 GPa, with the normal along (x, y, z) = (−1.00, 0.00, 0.01), where the film's relative permittivity is 9.6.", "In size, the largest longitudinal d is 5.0 pC/N, along (x, y, z) = (−1.00, 0.04, 0.00). The largest voltage coefficient g of a plate with electrodes on its faces, which is d over the free crystal's permittivity, both along its normal, is 57.2 mV m/N, along (x, y, z) = (−1.00, 0.04, 0.00). The largest shear coefficient of any cut is 8.5 pC/N in size, with the field along (x, y, z) = (0.87, 0.20, 0.46), and the shear in a plane that contains the field. The hydrostatic coefficient, which is the polarisation that an equal pressure on all sides gives, is 0.5 pC/N in size."]}, "run_times": {"this_property": ["r²SCAN DFPT Γ-point phonons, permittivity and Born charges with their ground state (16 atoms, 54 k-points, further k-points of its own for the field's response): 3.4 min on 16 vCPUs (AMD EPYC).", "r²SCAN single point with Berry-phase polarisation, 12 runs (16 atoms, 180 k-points): 62 s to 3.0 min each on 16 vCPUs, summing to 18 min.", "r²SCAN single point with Berry-phase polarisation (16 atoms, 180 k-points): 9.8 min on 4 vCPUs (AMD EPYC 7R13).", "Together these used 6.5 vCPU-hours."]}}